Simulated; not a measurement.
{"material": "amorphous Sb₄₆Se₅₄", "family": "infrared chalcogenide glasses", "design": {"base": "Se", "second": "Sb", "second_percent": 46, "third": null, "third_percent": 0, "fourth": null, "fourth_percent": 0}, "nominal_atomic_percent": {"Sb": 46.0, "Se": 54.0}, "method": "One cell of this glass, which learned potentials quenched from the melt and DFT then relaxed. One cell's values scatter about the glass's. The melts were cooled under a load, which was chosen to bring six trial glasses near their measured densities. So fast a quench leaves more disorder than a real glass has, and the composition may really crystallise or unmix. VASP then calculated the cells in r²SCAN+rVV10 at one k-point, without spin. A cell counts as relaxed if no force is over 0.15 eV/Å. A learned potential proposes how the ions follow a strain or a field, and directions in which it slides are pinned. That can leave one cell's modulus a fifth too high. The moduli are Voigt's averages, an upper bound. Neighbours are counted within 0.4 Å of the sum of their covalent radii but not across four-membered rings, and their means are over the atoms. The mean bond length averages each kind of bond's median. The formation energy is from the elements' crystals and molecules, whose runs had their own cutoff and k-meshes, with no correction. The electrons' responses are plain r²SCAN's. The spectrum is of independent electrons on a finer mesh, with the empty bands raised by HSE06's shift. Tauc's line is fitted where α is 100,000 to 400,000 per cm. The index is at 1550 nm, from that spectrum alone. The index leaves out the defects' absorption, below the Tauc gap or under 0.25 eV in r²SCAN. A nearly gapless cell's index can be a fifth from the others'.", "check_against_measurements": {"summary": "Against measurements on chalcogenide films and glasses, this method's mean error, and its root-mean-square error in a change, were: density 3% low and 4% (32 cases, and 1 with no value); Young's modulus 14% low and 20% (32 cases); index 7% high and 11% (18 cases); dielectric constant κ 4% high and 24% (8 cases, and 2 with no value); Tauc gap 22% low and 29% (27 cases). Over amorphous materials of all sorts, they were 1% high and 2% for 50 bond lengths, and 1% high and 13% for 53 coordination numbers. Between like materials the Tauc gap did no better than predicting no change. There were too few cases to judge dielectric constant κ. No formation energy or thermal conductivity was compared.", "properties": {"density": {"bar": "met", "least_change_taken_as_resolved": "10%"}, "Young's modulus": {"bar": "missed, with an error in a change of 20%, against a bar of 13% and 44% for predicting no change", "least_change_taken_as_resolved": "22%"}, "refractive index": {"bar": "missed, with an error in a change of 11%, against a bar of 3.5% and 22% for predicting no change", "least_change_taken_as_resolved": "13%"}, "mean bond length": {"bar": "missed, with an error in a change of 2.7% among films, against a bar of 2% and 22% for predicting no change", "least_change_taken_as_resolved": "4%"}, "mean coordination number": {"bar": "missed, with an error in a change of 13% (15% among films), against a bar of 10% and 69% for predicting no change", "least_change_taken_as_resolved": "17%"}}, "failed": {"Tauc gap, between like materials": "an error in a change of 29%, against a bar of 9% and 24% for predicting no change"}}, "atoms_in_the_cell": {"Sb": 46, "Se": 54}, "density_g_per_cm3": 5.317, "youngs_modulus_gpa": 17.996, "mean_coordination": 2.58, "mean_bond_length_angstrom": 2.677, "formation_energy_ev_per_atom": -0.154, "bulk_modulus_gpa": 15.636, "shear_modulus_gpa": 6.878, "failures": [], "structure_from_the_learned_potential": {"cubic_cell_side_angstrom": 14.427, "positions_angstrom": {"Sb": [[4.572, 13.202, 12.286], [1.18, 13.079, 3.045], [1.095, 13.422, 9.303], [0.334, 7.947, 6.428], [4.751, 5.517, 0.657], [10.47, 7.262, 3.646], [7.303, 1.055, 4.835], [1.601, 5.066, 5.4], [8.798, 11.352, 10.669], [9.189, 13.599, 1.94], [7.065, 12.487, 7.031], [10.905, 2.986, 12.357], [11.173, 1.586, 4.863], [6.087, 6.16, 11.383], [9.799, 7.787, 12.001], [4.174, 13.961, 3.689], [6.654, 10.716, 14.076], [9.307, 3.202, 1.429], [14.381, 2.934, 9.265], [1.673, 9.902, 11.11], [2.907, 4.066, 11.585], [4.705, 11.121, 3.164], [9.935, 0.487, 8.356], [2.578, 2.396, 4.752], [0.56, 1.42, 13.891], [4.388, 5.786, 5.484], [13.906, 9.38, 2.201], [13.312, 11.188, 4.993], [13.66, 4.012, 2.437], [8.548, 8.745, 6.797], [13.203, 6.034, 7.999], [6.75, 7.495, 3.289], [12.31, 13.412, 11.32], [8.672, 6.605, 0.032], [12.02, 11.63, 14.301], [11.55, 9.373, 8.595], [3.867, 0.803, 7.742], [7.126, 2.426, 10.793], [12.347, 8.73, 14.293], [13.997, 10.517, 7.719], [9.257, 4.661, 8.256], [0.568, 4.28, 13.306], [2.15, 7.806, 8.671], [5.363, 1.59, 14.322], [5.159, 9.837, 9.194], [2.09, 8.489, 1.094]], "Se": [[12.989, 13.836, 8.78], [0.762, 8.609, 13.227], [8.039, 8.814, 10.314], [10.07, 9.549, 4.831], [7.179, 11.269, 2.157], [4.185, 9.878, 11.747], [6.332, 10.134, 6.207], [5.773, 4.258, 9.57], [4.088, 13.147, 6.191], [7.511, 6.596, 5.712], [12.98, 3.517, 4.928], [13.305, 4.297, 11.331], [9.312, 5.321, 10.864], [1.941, 4.592, 9.18], [1.466, 5.365, 2.83], [12.859, 7.596, 10.017], [6.414, 7.921, 0.139], [6.356, 4.985, 2.699], [10.822, 6.335, 6.957], [9.444, 11.794, 7.937], [6.517, 4.475, 13.359], [9.145, 10.475, 13.367], [2.865, 10.341, 8.109], [11.439, 10.725, 10.83], [1.458, 10.871, 4.474], [3.51, 3.139, 0.796], [4.432, 6.897, 7.84], [10.002, 8.546, 1.36], [12.447, 1.009, 13.415], [7.082, 1.435, 2.28], [4.793, 2.696, 6.183], [11.275, 4.583, 14.346], [7.396, 1.215, 8.439], [9.019, 3.066, 5.1], [4.232, 7.902, 3.938], [1.009, 12.406, 11.714], [11.074, 1.341, 2.236], [11.106, 2.897, 8.574], [9.076, 13.472, 4.531], [0.351, 1.635, 2.083], [8.926, 1.737, 13.792], [5.877, 12.345, 9.403], [11.086, 11.819, 2.268], [4.787, 1.339, 11.492], [0.058, 11.937, 0.666], [13.739, 13.745, 4.786], [3.262, 10.872, 0.963], [1.33, 1.232, 10.696], [13.018, 7.09, 3.492], [3.658, 14.078, 0.208], [3.554, 6.505, 12.061], [9.893, 14.392, 10.922], [1.466, 1.318, 6.874], [6.996, 13.255, 13.059]]}}, "structure_relaxed_by_dft": {"cubic_cell_side_angstrom": 14.551, "positions_angstrom": {"Sb": [[4.519, 13.334, 12.27], [0.889, 13.713, 2.944], [1.23, 13.725, 9.516], [0.143, 7.979, 6.501], [4.932, 5.517, 0.647], [10.346, 7.204, 3.932], [7.606, 1.11, 4.82], [1.624, 5.138, 5.457], [8.605, 11.515, 10.626], [9.573, 13.871, 1.979], [7.07, 12.597, 6.96], [11.18, 2.822, 12.526], [11.422, 1.644, 4.969], [6.302, 6.113, 11.509], [9.841, 8.266, 12.539], [3.84, 14.052, 3.475], [6.564, 10.813, 14.105], [9.422, 3.157, 1.377], [0.036, 3.122, 9.497], [1.559, 9.958, 11.12], [2.977, 4.062, 11.828], [4.569, 11.223, 2.984], [10.153, 0.409, 8.461], [2.652, 2.514, 4.839], [0.709, 1.382, 14.136], [4.427, 5.88, 5.573], [14.476, 9.724, 2.014], [13.365, 11.452, 5.111], [13.421, 4.625, 2.798], [8.372, 8.855, 6.994], [13.228, 6.027, 8.142], [6.766, 7.527, 3.354], [12.477, 13.398, 11.405], [8.774, 6.747, 0.277], [12.114, 11.508, 14.366], [11.501, 9.314, 8.715], [3.975, 0.782, 7.642], [7.523, 2.664, 10.894], [12.081, 8.554, 0.004], [13.965, 10.506, 7.793], [9.326, 4.301, 8.028], [0.656, 4.305, 13.598], [2.069, 8.021, 8.669], [5.417, 1.49, 14.248], [5.098, 10.014, 9.147], [2.286, 8.463, 0.855]], "Se": [[13.228, 13.994, 8.934], [0.872, 8.448, 13.177], [7.625, 9.148, 10.583], [10.173, 9.469, 5.141], [7.018, 11.545, 2.031], [4.108, 9.892, 11.623], [6.342, 10.272, 6.052], [5.77, 4.239, 9.763], [3.967, 13.279, 6.009], [7.45, 6.66, 5.875], [13.226, 3.563, 5.167], [13.512, 4.348, 11.621], [9.31, 4.732, 10.717], [1.996, 4.791, 9.457], [1.351, 5.522, 2.904], [12.874, 7.609, 10.157], [6.473, 7.986, 0.371], [6.477, 4.987, 2.782], [10.846, 6.269, 7.094], [9.356, 11.757, 7.965], [6.842, 4.514, 13.585], [9.133, 10.612, 13.539], [2.676, 10.586, 8.13], [11.324, 10.792, 10.861], [1.144, 10.687, 4.171], [3.601, 3.168, 0.539], [4.367, 7.112, 7.891], [10.03, 8.714, 1.694], [12.736, 0.831, 13.595], [7.253, 1.329, 2.313], [4.931, 2.737, 6.198], [11.326, 4.558, 14.444], [7.727, 1.423, 8.507], [9.277, 3.18, 5.001], [4.192, 7.832, 3.885], [1.015, 12.569, 11.831], [11.329, 1.444, 2.284], [11.392, 2.733, 8.28], [9.376, 13.639, 4.575], [0.491, 1.716, 2.215], [9.139, 1.582, 13.921], [5.832, 12.566, 9.296], [11.467, 12.026, 2.268], [4.883, 1.286, 11.62], [0.094, 11.7, 0.307], [14.212, 13.929, 5.277], [3.423, 10.836, 0.673], [1.38, 1.376, 10.933], [12.917, 7.08, 3.667], [3.682, 14.113, 0.109], [3.81, 6.486, 12.301], [10.104, 0.01, 11.02], [1.558, 1.581, 7.041], [6.988, 13.264, 13.055]]}}, "run_times": ["melt and quench on a learned NEP in LAMMPS, and an anneal on PET-MAD-S 1.6, 6 runs (100 atoms): 689 to 873 s each on 4 vCPUs (Intel Xeon).", "r²SCAN+rVV10 relaxation in VASP, 6 runs (100 atoms): 651 to 1,660 s each on 16 vCPUs (AMD EPYC, Intel Xeon).", "r²SCAN response to a field in VASP, 4 runs (100 atoms): 1,542 to 2,703 s each on 16 vCPUs (AMD EPYC).", "r²SCAN+rVV10 force constants in VASP, 4 runs (100 atoms): 620 to 738 s each on 16 vCPUs (AMD EPYC, Intel Xeon).", "r²SCAN+rVV10 elastic constants in VASP, 6 runs (100 atoms): 554 to 1,279 s each on 16 vCPUs (AMD EPYC).", "HSE06 levels in VASP, 4 runs (100 atoms): 169 to 247 s each on 16 vCPUs (AMD EPYC, Intel Xeon).", "r²SCAN optical spectrum in VASP, 4 runs (100 atoms): 412 to 584 s each on 16 vCPUs (AMD EPYC, Intel Xeon)."]}